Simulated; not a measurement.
{"material": "amorphous Ge₃₂Se₄₄S₂₄", "family": "infrared chalcogenide glasses", "design": {"base": "Se", "second": "Ge", "second_percent": 32, "third": "S", "third_percent": 24, "fourth": null, "fourth_percent": 0}, "nominal_atomic_percent": {"Ge": 32.0, "S": 24.0, "Se": 44.0}, "method": "One cell of this glass, which learned potentials quenched from the melt and DFT then relaxed. One cell's values scatter about the glass's. The melts were cooled under a load, which was chosen to bring six trial glasses near their measured densities. So fast a quench leaves more disorder than a real glass has, and the composition may really crystallise or unmix. VASP then calculated the cells in r²SCAN+rVV10 at one k-point, without spin. A cell counts as relaxed if no force is over 0.15 eV/Å. A learned potential proposes how the ions follow a strain or a field, and directions in which it slides are pinned. That can leave one cell's modulus a fifth too high. The moduli are Voigt's averages, an upper bound. Neighbours are counted within 0.4 Å of the sum of their covalent radii but not across four-membered rings, and their means are over the atoms. The mean bond length averages each kind of bond's median. The formation energy is from the elements' crystals and molecules, whose runs had their own cutoff and k-meshes, with no correction. The electrons' responses are plain r²SCAN's. The spectrum is of independent electrons on a finer mesh, with the empty bands raised by HSE06's shift. Tauc's line is fitted where α is 100,000 to 400,000 per cm. The index is at 1550 nm, from that spectrum alone. The index leaves out the defects' absorption, below the Tauc gap or under 0.25 eV in r²SCAN. A nearly gapless cell's index can be a fifth from the others'.", "check_against_measurements": {"summary": "Against measurements on chalcogenide films and glasses, this method's mean error, and its root-mean-square error in a change, were: density 3% low and 4% (32 cases, and 1 with no value); Young's modulus 14% low and 20% (32 cases); index 7% high and 11% (18 cases); dielectric constant κ 4% high and 24% (8 cases, and 2 with no value); Tauc gap 22% low and 29% (27 cases). Over amorphous materials of all sorts, they were 1% high and 2% for 50 bond lengths, and 1% high and 13% for 53 coordination numbers. Between like materials the Tauc gap did no better than predicting no change. There were too few cases to judge dielectric constant κ. No formation energy or thermal conductivity was compared.", "properties": {"density": {"bar": "met", "least_change_taken_as_resolved": "10%"}, "Young's modulus": {"bar": "missed, with an error in a change of 20%, against a bar of 13% and 44% for predicting no change", "least_change_taken_as_resolved": "22%"}, "refractive index": {"bar": "missed, with an error in a change of 11%, against a bar of 3.5% and 22% for predicting no change", "least_change_taken_as_resolved": "13%"}, "mean bond length": {"bar": "missed, with an error in a change of 2.7% among films, against a bar of 2% and 22% for predicting no change", "least_change_taken_as_resolved": "4%"}, "mean coordination number": {"bar": "missed, with an error in a change of 13% (15% among films), against a bar of 10% and 69% for predicting no change", "least_change_taken_as_resolved": "17%"}}, "failed": {"Tauc gap, between like materials": "an error in a change of 29%, against a bar of 9% and 24% for predicting no change"}}, "atoms_in_the_cell": {"Ge": 32, "S": 24, "Se": 44}, "density_g_per_cm3": 3.827, "youngs_modulus_gpa": 19.818, "mean_coordination": 2.62, "mean_bond_length_angstrom": 2.325, "formation_energy_ev_per_atom": -0.225, "static_dielectric_constant": 8.069, "refractive_index": 2.381, "tauc_gap_ev": 1.433, "bulk_modulus_gpa": 14.789, "shear_modulus_gpa": 7.762, "electronic_dielectric_constant": 5.691, "hse06_gap_between_levels_at_gamma_ev": 1.622, "failures": [], "structure_from_the_learned_potential": {"cubic_cell_side_angstrom": 14.145, "positions_angstrom": {"Ge": [[10.533, 9.05, 11.167], [9.318, 0.213, 3.833], [11.631, 5.229, 1.268], [9.459, 2.092, 10.97], [4.81, 12.42, 2.236], [0.151, 4.706, 13.178], [7.839, 4.59, 2.469], [4.527, 6.271, 13.467], [6.038, 3.165, 5.389], [0.15, 11.102, 0.12], [7.447, 11.092, 10.833], [2.053, 11.419, 8.193], [10.055, 4.546, 8.526], [8.882, 8.03, 7.174], [7.187, 0.265, 11.57], [4.579, 12.974, 9.933], [7.882, 7.885, 12.192], [4.169, 4.352, 7.521], [0.68, 8.758, 5.909], [2.76, 4.388, 10.826], [10.382, 1.07, 6.519], [12.951, 13.606, 8.688], [12.121, 12.877, 2.142], [12.362, 7.026, 7.519], [1.24, 7.857, 13.824], [6.135, 1.446, 2.375], [1.377, 13.518, 2.489], [12.941, 7.364, 4.105], [13.724, 2.091, 1.472], [6.541, 9.517, 5.73], [5.961, 7.815, 2.397], [1.319, 2.395, 8.23]], "S": [[4.937, 0.162, 0.999], [0.779, 5.359, 11.114], [3.183, 13.361, 8.184], [9.14, 7.315, 10.487], [11.995, 0.718, 1.081], [8.778, 4.08, 10.267], [12.051, 5.94, 5.586], [5.05, 0.726, 10.986], [8.22, 0.727, 1.979], [9.495, 10.886, 10.11], [0.278, 7.812, 7.898], [3.446, 11.598, 11.273], [2.249, 2.206, 10.152], [11.111, 2.657, 7.859], [13.808, 12.585, 3.544], [12.122, 11.347, 0.528], [8.619, 0.372, 9.839], [5.108, 1.413, 4.356], [3.985, 5.597, 9.372], [1.272, 1.569, 2.819], [7.889, 6.779, 2.837], [6.418, 12.101, 9.073], [1.158, 5.855, 0.651], [12.135, 5.269, 13.197]], "Se": [[8.734, 5.656, 6.911], [10.18, 12.197, 3.292], [5.928, 11.824, 5.755], [1.887, 3.99, 6.736], [6.713, 8.657, 7.934], [2.465, 10.28, 6.135], [11.842, 2.099, 11.36], [8.242, 3.432, 4.519], [6.768, 12.062, 3.587], [11.695, 7.455, 2.083], [12.111, 5.469, 9.263], [0.533, 2.409, 13.45], [8.769, 9.159, 5.047], [4.112, 6.523, 1.671], [3.209, 10.041, 9.721], [3.876, 3.992, 12.846], [13.466, 8.335, 12.452], [4.831, 8.595, 4.336], [9.434, 9.018, 13.496], [8.016, 2.032, 12.865], [4.936, 5.303, 5.503], [5.653, 2.524, 7.676], [0.249, 10.439, 12.003], [0.049, 0.866, 7.141], [6.802, 5.904, 12.952], [10.946, 8.888, 7.999], [5.878, 3.643, 1.53], [8.201, 0.319, 5.955], [6.556, 9.585, 0.907], [12.829, 9.579, 4.925], [3.226, 7.964, 12.44], [4.438, 10.571, 0.779], [6.127, 9.213, 11.352], [11.11, 13.108, 7.338], [11.205, 1.555, 4.357], [12.596, 14.066, 11.017], [3.098, 12.687, 3.838], [1.13, 9.414, 1.47], [1.466, 13.093, 0.161], [1.179, 7.086, 4.279], [13.878, 11.411, 8.685], [7.345, 12.427, 12.787], [13.113, 4.036, 2.676], [9.584, 4.079, 0.918]]}}, "structure_relaxed_by_dft": {"cubic_cell_side_angstrom": 14.178, "positions_angstrom": {"Ge": [[10.652, 9.201, 11.423], [9.367, 0.214, 3.82], [11.639, 5.241, 1.237], [9.397, 2.139, 10.961], [4.811, 12.474, 2.268], [0.144, 4.733, 13.191], [7.839, 4.622, 2.418], [4.536, 6.307, 13.514], [6.125, 3.211, 5.356], [0.211, 11.081, 0.187], [7.467, 11.076, 10.82], [2.018, 11.447, 8.232], [10.053, 4.56, 8.508], [8.898, 8.058, 7.149], [7.166, 0.237, 11.547], [4.591, 12.966, 9.918], [7.975, 7.937, 12.296], [4.266, 4.339, 7.549], [0.644, 8.776, 5.942], [2.765, 4.406, 10.868], [10.38, 1.041, 6.528], [12.956, 13.673, 8.727], [12.203, 12.912, 2.166], [12.35, 7.026, 7.51], [1.244, 7.853, 13.865], [6.184, 1.454, 2.37], [1.421, 13.574, 2.521], [12.97, 7.351, 4.094], [13.766, 2.106, 1.449], [6.517, 9.511, 5.713], [5.908, 7.838, 2.387], [1.372, 2.366, 8.27]], "S": [[4.963, 0.171, 1.007], [0.788, 5.404, 11.129], [3.168, 13.379, 8.186], [9.431, 7.287, 10.787], [12.056, 0.7, 1.077], [8.709, 4.117, 10.207], [12.076, 5.915, 5.571], [5.043, 0.716, 10.932], [8.264, 0.714, 1.958], [9.53, 10.884, 10.143], [0.227, 7.835, 7.933], [3.465, 11.594, 11.283], [2.231, 2.228, 10.241], [11.076, 2.606, 7.922], [13.886, 12.634, 3.581], [12.203, 11.36, 0.577], [8.625, 0.381, 9.829], [5.168, 1.446, 4.361], [3.988, 5.599, 9.384], [1.284, 1.606, 2.799], [7.862, 6.81, 2.809], [6.441, 12.101, 9.054], [1.167, 5.832, 0.657], [12.151, 5.294, 13.198]], "Se": [[8.764, 5.683, 6.882], [10.25, 12.24, 3.293], [5.935, 11.836, 5.756], [2.034, 3.872, 6.711], [6.711, 8.629, 7.91], [2.41, 10.323, 6.162], [11.77, 2.152, 11.422], [8.31, 3.453, 4.448], [6.773, 12.091, 3.586], [11.716, 7.46, 2.079], [12.151, 5.416, 9.227], [0.462, 2.414, 13.427], [8.769, 9.212, 5.04], [4.093, 6.499, 1.691], [3.168, 10.041, 9.741], [3.905, 4.015, 12.874], [13.481, 8.355, 12.52], [4.784, 8.63, 4.322], [9.413, 9.19, 13.651], [7.923, 2.049, 12.839], [4.979, 5.327, 5.521], [5.824, 2.562, 7.655], [0.297, 10.446, 12.088], [0.009, 0.893, 7.194], [6.831, 5.974, 13.035], [10.943, 8.867, 8.038], [5.897, 3.636, 1.499], [8.222, 0.267, 5.926], [6.49, 9.623, 0.898], [12.827, 9.572, 4.914], [3.249, 8.009, 12.499], [4.393, 10.657, 0.781], [6.205, 9.149, 11.293], [11.189, 13.122, 7.292], [11.228, 1.585, 4.384], [12.519, 14.159, 11.038], [3.136, 12.81, 3.915], [1.112, 9.362, 1.546], [1.53, 13.081, 0.21], [1.179, 7.093, 4.324], [13.894, 11.485, 8.829], [7.287, 12.428, 12.77], [13.121, 4.038, 2.647], [9.598, 4.084, 0.885]]}}, "run_times": ["melt and quench on a learned NEP in LAMMPS, and an anneal on PET-MAD-S 1.6, 6 runs (100 atoms): 1,311 to 1,433 s each on 4 vCPUs (AMD EPYC).", "r²SCAN+rVV10 relaxation in VASP, 6 runs (100 atoms): 354 to 2,252 s each on 16 vCPUs (AMD EPYC).", "r²SCAN response to a field in VASP, 4 runs (100 atoms): 1,121 to 2,843 s each on 16 vCPUs (AMD EPYC, Intel Xeon).", "r²SCAN+rVV10 force constants in VASP, 4 runs (100 atoms): 623 to 1,153 s each on 16 vCPUs (AMD EPYC).", "r²SCAN+rVV10 elastic constants in VASP, 6 runs (100 atoms): 820 to 1,438 s each on 16 vCPUs (AMD EPYC, Intel Xeon).", "HSE06 levels in VASP, 4 runs (100 atoms): 176 to 240 s each on 16 vCPUs (AMD EPYC, Intel Xeon).", "r²SCAN optical spectrum in VASP, 4 runs (100 atoms): 501 to 1,292 s each on 16 vCPUs (AMD EPYC, Intel Xeon)."]}